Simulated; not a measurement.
{"formula": "Sc2NbAlB8", "space_group": "P6/mmm", "property": "optical response and colour of a metal", "method": {"name": "r²SCAN", "program": "dft", "known_error": "In our tests on 21 metals, its reflectance near 633 nm missed the measured one by 4 percentage points in the median, but by 19 to 28 in copper, TiN and AuAl₂, and in an earlier test by 38 in VN."}, "notes": ["The spectrum is that of independent particles, without local fields or spin–orbit coupling. The free electrons' damping isn't calculated, but taken as 0.1 eV. The transitions between bands are smeared by 0.1 eV, and their lifetimes, which would smooth peaks and dips, are left out.", "A reflectance is a flat surface's at normal incidence, and the colour is that of its mirror reflection in daylight. They and ε are means over polarisations. The film is free-standing and has that mean ε, and the sunlight is AM1.5G. The sphere is far smaller than the wavelength, and a value for a range is a mean over photon energy.", "The lowest plasmon is taken as the first energy at which ε₁ rises through zero with an ε₂ under 2, or under 5 if that zero is sharp. The strongest peak of energy loss can lie far higher. Over 8 eV ε₁ often grazes zero, so the plasmon can be many eV wide, and another zero could have counted. Its energy hasn't been tested against measurement."], "values": {"unscreened_plasma_energy_of_free_electrons_eV": 4.2, "least_unscreened_plasma_energy_over_polarisations_eV": 3.92, "polarisation_of_plasmon_and_onset": "none, as they are those of the mean ε", "lowest_plasmon_eV": 21.38, "interband_onset_eV": null, "reflectance_percent": {"450 nm": 46, "550 nm": 58, "633 nm": 57, "650 nm": 57}, "permittivity_at_633_nm": {"ε1": 4.0, "ε2": 28}, "interband_ε2": {"0.5 eV": 22, "0.75 eV": 20, "1 eV": 22, "1.25 eV": 23, "1.5 eV": 21, "2 eV": 27, "3 eV": 11, "5 eV": 9.2}, "colour_CIELAB": {"L*": 80, "a*": -4, "b*": 9, "C*": 10}, "sunlight_absorbed_by_an_opaque_piece_percent": 46, "daylight_through_a_10_nm_film_percent": 20, "width_of_hyperbolic_range_eV": 0.0, "absorption_of_a_small_sphere_in_water_um2_per_um3": {"400 to 700 nm": 16, "700 to 1350 nm": 4.9}, "mean_interband_ε2_from_800_to_2500_nm": 22}, "structure": {"cell": {"a": 3.075, "c": 13.705}, "sites": [["Sc", "2e", 0, 0, 0.2506], ["Nb", "1a", 0, 0, 0], ["Al", "1b", 0, 0, 0.5], ["B", "4h", "1/3", "2/3", 0.124], ["B", "4h", "1/3", "2/3", 0.3837]], "relaxed_in": "r²SCAN", "starting_structure": "a calculated one, made by putting other elements into a structure from the Materials Project or the Crystallography Open Database and relaxing it with the learned potential PET-OMat"}, "ground_state": {"method": "r²SCAN", "program": "dft", "energy_above_hull_meV_per_atom": 44, "magnetic_order": "none"}, "notes_on_the_results": {"notes": ["The free electrons' plasma energy is 4.20 eV (4.3 across c and 3.9 along c). The mean ε₁ first rises through zero at 0.81 eV, but with an ε₂ of 24 that is too damped to count as a plasmon. The lowest zero that is sharp, or has little loss, is the plasmon at 21.38 eV.", "Up to 8 eV, the mean ε₂ of the transitions between bands has a local peak of 28 at 1.9 eV. It is already over 1 at 0.3 eV, the lowest energy that is looked at, so no onset is given. A clear window, in which it stays under 1 just above the plasmon, is looked for only where the plasmon lies under 5 eV.", "The absorption of a small sphere of it in water has no strong, clear peak between 0.5 and 5 eV, but rises to 40 μm² per μm³ by 5 eV. The sphere's plasmon needs ε₁ near −3.5 and a small ε₂.", "From 7.25 eV to 7.83 eV, ε₁ is negative for one polarisation and positive for another, and that is the widest of several such stretches. But to count as hyperbolic it has to be larger in size than ε₂ in both, and no such range is 0.05 eV wide. Within that stretch it comes nearest at 7.48 eV, where ε is 0.34 + 8.8i across c and −1.5 + 9.1i along c."]}, "run_times": {"this_property": ["r²SCAN single point with independent-particle optics (12 atoms, 784 k-points, 55 empty bands, k·p interpolation between the k-points): 4.8 min on 4 vCPUs (AMD EPYC)."]}}